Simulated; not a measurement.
{"film": "amorphous In–Zn oxide (In:Zn = 1:1)", "defect": "one added H", "series": "Added H atoms in amorphous In–Zn oxide (In:Zn = 1:1), from site to site", "method": "Plane-wave PAW DFT in our DFT code, at the one k-point (¼, ¼, ¼) and at the film's own fixed lattice. r²SCAN found the structures, with the middle of a smooth cutoff at 330 eV in the searches and then at 540 eV. HSE06, DD-PBE0 and HISS are single points at those structures, at 510 eV. DD-PBE0 has 1/ε∞ = 0.248 of exact exchange, by the film's calculated ε∞, and HISS is a double range-separated hybrid. An even number of electrons was relaxed without spin, and then tested for a lower magnetic state in r²SCAN, but in the hybrids only at saddles with a narrow gap. \"HSE06, relaxed\" is no single point, but has each structure converged again in HSE06. At each charge DFT relaxed starting structures about the site, and for a full shell that stayed there a learned potential proposed more. The lowest form at the site was taken, which needn't be the lowest in the cell. Where hops were searched, it then settled, step by step, into any lower minimum that it reaches with its electrons kept, either over less than 0.2 eV or, if that minimum is no hop away, by a way no higher than its lowest hop. Values are for the settled form unless they say otherwise. H was searched throughout one sphere, of radius 3.5 Å about an O, so its forms lie at different places. At +1 it's a hydroxyl. At −1 it was searched as H⁻ on metal, and separately as a hydroxyl beside two electrons that metals trap within 4.2 Å of the H, and a level takes the lower of those in each method unless it says otherwise. That second search mostly began by drawing two metals together as the O between them made way. It had no learned potential, hops or settling, so how fast its form arises is unknown, and charge 0 wasn't started from it. A formation energy has the Fermi level at the conduction edge, counts O from ½O₂ and H from ½H₂ at rest, and has Kumagai and Oba's correction for a charge's images. A level (q/q′) is the Fermi level at which those charges tie. Levels are counted from the same method's conduction edge in the perfect cell, with its atoms at rest, so a negative one is in the gap and a positive one in the band. That edge is at Γ, from a 2×2×2 mesh. Electrons that spread over more than a quarter of the atoms are the band's, and give no value. Atoms' shares and charges, lengths and harmonic wavenumbers are r²SCAN's. A free energy adds the ideal gas and three modes for each atom that comes or goes, and no other change in the film's vibrations or edges. To see whether the glass itself had relaxed, each full shell's form was undone, with any missing O put back in the best of up to 25 holes. A form one hop away wasn't, and may include such a gain. It's the end of one of the lowest few hops, and others may end lower. In, Ga and Zn count as bonded to O within 2.65, 2.35 and 2.5 Å, and to H within 2.45, 2.2 and 2.25. A bond to O is broken or made if it passes that by 0.15 Å on both sides. Coordinates are in Å from the O, the vacant site, the H or the middle of two H.", "film's_making": "The film is modelled by 7 cubic, periodic and stoichiometric cells of 162 atoms, with no surface and no hydrogen of their own. A learned potential cooled each from a melt, at 10 K/ps from 1,900 to 700 K, at no pressure. 5 more of this film's cells were dropped for beginning to crystallise. r²SCAN relaxed the cells to zero pressure, though a cube keeps a shear stress of about 1 GPa, and aged them: it put a vacancy (neutral, and +2) or a proton at each O, or a hydride beside each metal atom, relaxed, undid that and relaxed again, and kept any form that was over 0.04 eV lower with no O–O or metal–metal bond. A wider search can still find lower ones. A sputtered or ALD film isn't made so, and its structure may differ.", "known_errors": "At 34 sites r²SCAN's search was repeated with twice the effort and another seed. Of their 60 forms, 49 kept their energy within 0.05 eV. Seven came out lower, by up to 0.4 eV (about 30% of r²SCAN's gap), and four higher, by up to 0.75. Forms in five compositions were relaxed again in cells eight times as large, in r²SCAN at the lower cutoff and with no new search. Some bare vacancies then gave their electrons to the band, and fell by 0.4 to 1.5 eV (30% of r²SCAN's gap or more), so the small cell can hold forms that a film wouldn't. They were all three neutral ones whose filled level lay within 0.3 eV of the conduction edge, three of 13 from there to 0.7, and seven of nine at +1 within 0.6, but none of 13 deeper forms. With electrons kept at the defect, 39 levels moved by 0.05 eV (root mean square; 4% of that gap), and 81 formation energies by 0.06, but 20 others, in which more than five atoms move over 0.5 Å, by 0.18 (15%). At the same structures, 16 r²SCAN levels differed in VASP by 0.04 eV, and 40 formation energies by 0.07 (root mean squares; 3 and 5% of the gap). From each method's conduction edge, 29 levels lay on average 0.57 eV higher in r²SCAN than in the RPA with G₀W₀'s edge, and 0.40 higher in HSE06 (19 and 14% of G₀W₀'s gap). DD-PBE0's and HISS's differed from the RPA's by 2 and 5% of it (root mean squares), though their gaps are 17% wider. Those tests were made before the hydroxyl was searched at −1. With about twice the starts its energy stayed within 0.05 eV at 17 of 24 sites, fell at six, by up to 0.3 eV (about 25% of r²SCAN's gap), and rose at one, by 0.4. A site then also starts from the whole cell's other minima, which lowered about one in eight, by a median of 0.3 eV and up to 1.2. Others may be missed by as much. In cells eight times as large, 20 forms with two electrons trapped beside one H were relaxed again too. Five of the nine whose filled level lay over r²SCAN's conduction edge or within 0.3 eV of it gave them to the band, but none of 11 deeper ones. With their electrons kept, their levels moved by 0.05 eV (root mean square; 3% of r²SCAN's gap). With the hydroxyl, 13 r²SCAN levels differed in VASP by 0.02 eV (2% of the gap), and 11 lay on average 0.57 eV over the RPA's, HSE06's 0.36 over, DD-PBE0's 0.04 under and HISS's 0.06 over (19, 12, 1 and 2% of G₀W₀'s gap). The correction for images puts its whole charge at the H, which by a model of two point charges lowers its level by about 0.02 eV.", "lab_check": "We found no measured thermodynamic level or formation energy of this defect in an amorphous film, so those and their trends with composition are unchecked. r²SCAN and HSE06 make H a shallow donor in crystalline ZnO, In₂O₃ and β-Ga₂O₃, as H or muonium is observed to be, while DD-PBE0 and HISS put its (+1/−1) level 0.3 eV under β-Ga₂O₃'s conduction edge. In dense amorphous InGaZnO₄ each method makes the lowest H⁺ stabler than the lowest H⁻ up to the conduction edge, in all eight cells, and in HSE06 no neutral atom was stable at any of 58 sites, as measured carriers and muons imply. A hydroxyl beside two trapped electrons, which was searched after that check, is stabler than the cell's lowest H⁺ at the edge in one of them in DD-PBE0 and HISS, and in none in r²SCAN or HSE06. With no bar set, H⁻'s filled level there (at the 50 or so sites where it stood out from the valence band) was on average 27% shallower in HSE06 than a measured state that grows with H but may be OH's, and 3 to 6% deeper in HISS and DD-PBE0. Five of hydrogen's harmonic wavenumbers in crystalline ZnO and In₂O₃ were 5.3% from measured ones in r²SCAN (root mean square, with the stretches' anharmonicity taken out), which just misses our bar of 5%. HSE06's gap of amorphous InGaZnO₄ is 21% under measured ones, and DD-PBE0's and HISS's are 8 to 9% over.", "cell": {"atoms": "In36 Zn36 O90", "side_Å": 12.77, "film's_density_g/cm³": 6.32}, "site": "cell 2, site 135, an O that was chosen at random, apart from its cell's others", "cell's_gap_eV": {"r²SCAN": 0.89, "HSE06": 2.0, "DD-PBE0": 2.66, "HISS": 2.88, "HSE06, relaxed": 2.04}, "calculated_static_permittivity_in_the_correction": 14.6, "charges": [{"charge": "+1", "starting_structures": "58, of which 18 went to another place or bonding", "hydrogen_is": "a hydroxyl", "hydrogen": [{"nearest_O_Å": 1.008, "next_O_Å": 1.6, "between_those_O_Å": 2.56, "nearest_O's_metals": "Zn at 2.04 Å (4 O), In at 2.21 Å (6 O), In at 2.25 Å (6 O)", "Bader_charge_e": 0.61}], "from_the_chosen_site_Å": 2.83, "film's_change": {"furthest_move": "Zn by 0.58 Å", "move_over_0.5_Å": "1 Zn", "bonds_broken": "3 Zn–O", "bonds_made": "1 Zn–O"}, "atoms_within_3.5_Å_xyz": "H 0.00 0.00 0.00; O -0.55 -0.66 0.52; O 1.33 0.75 -0.49; In 1.22 -0.80 1.83; Zn -1.44 0.39 2.02; In -1.41 -1.80 -1.23; In 0.96 0.37 -2.42; O -0.71 2.17 1.47; O 0.91 -1.82 -1.83; O -1.05 -0.22 -2.64; In 1.32 2.49 0.71; O 2.85 -1.29 0.61; O 1.74 1.20 2.40; O -2.84 1.35 -1.04; Zn 3.40 0.34 -0.42", "H's_wavenumbers_cm⁻¹": [2885, 1279, 922], "formation_energy_eV": {"r²SCAN": -1.1, "HSE06": -1.01, "DD-PBE0": -0.71, "HISS": -0.73, "HSE06, relaxed": -0.96}, "of_which_the_images'_correction_in_r²SCAN_eV": 0.09, "to_add_for_a_free_energy_eV": {"for its H, against 0.05 bar of H₂": {"100 °C": 0.43, "250 °C": 0.56}}}, {"charge": "0", "searched_without": "any start from the hydroxyl beside trapped electrons, which with one electron may be a form too, and the lowest", "starting_structures": "2, of which 2 gave electrons to the conduction band", "no_form": "r²SCAN found none here, and the hybrids weren't tried."}, {"charge": "−1", "searched_as": "H⁻ on metal", "starting_structures": "45, of which 4 went to another place or bonding and 17 gave electrons to the conduction band", "hydrogen_is": "H on metal", "hydrogen": [{"nearest_O_Å": 2.358, "its_metals": "Zn at 1.64 Å (3 O), In at 2.09 Å (5 O), In at 2.31 Å (4 O)", "Bader_charge_e": -0.44}], "from_the_chosen_site_Å": 5.04, "film's_change": {"furthest_move": "In by 1.24 Å", "move_over_0.5_Å": "1 In, 1 O and 1 Zn", "bonds_broken": "2 In–O and 1 Zn–O", "bonds_made": "1 In–O and 1 Zn–O"}, "atoms_within_3.5_Å_xyz": "H 0.00 0.00 0.00; Zn 1.36 -0.63 -0.67; In -0.95 0.74 -1.71; In -1.30 0.11 1.90; O 0.78 1.89 -1.18; O -2.36 -0.08 0.09; O 0.94 -2.40 0.02; Zn 0.60 2.48 0.68; O 0.31 -1.02 2.67; O -1.40 -1.26 -2.28; O 3.01 0.18 0.10; O -0.52 2.01 2.27; Zn -2.38 -1.93 -0.55; O 2.28 -0.44 -2.49", "H's_wavenumbers_cm⁻¹": [1487, 941, 598], "highest_filled_Kohn–Sham_level_with_over_8%_on_H,_where_near_or_over_the_valence_edge_eV": {"r²SCAN": -0.85, "HSE06": -1.74, "DD-PBE0": -2.4, "HISS": -2.52, "HSE06, relaxed": -1.77}, "formation_energy_eV": {"r²SCAN": 1.72, "HSE06": 1.63, "DD-PBE0": 1.33, "HISS": 1.3, "HSE06, relaxed": 1.59}, "of_which_the_images'_correction_in_r²SCAN_eV": 0.06, "a_lower_form_one_hop_away": {"hop": "H moves among the metals", "barrier_in_r²SCAN_eV": 0.34, "formation_energy_eV": {"r²SCAN": 1.64, "HSE06": 1.51, "DD-PBE0": 1.21, "HISS": 1.05, "HSE06, relaxed": 1.46}}, "to_add_for_a_free_energy_eV": {"for its H, against 0.05 bar of H₂": {"100 °C": 0.3}}}, {"charge": "−1", "searched_as": "a hydroxyl beside two trapped electrons", "starting_structures": "98, of which 74 gave electrons to the conduction band, 2 trapped their charge elsewhere in the film and 7 went to another place or bonding", "hydrogen_is": "a hydroxyl", "hydrogen": [{"nearest_O_Å": 1.031, "next_O_Å": 1.49, "between_those_O_Å": 2.51, "nearest_O's_metals": "Zn at 1.96 Å (4 O), Zn at 2.03 Å (5 O), Zn at 2.04 Å (4 O)", "Bader_charge_e": 0.64}], "trapped_electrons": {"of_the_highest_filled_level": "In with 4 O has 16% (and gains 0.52 e), In with 5 O has 9% (and gains 0.33 e)", "closest_of_those_metals": "In–In at 2.87 Å, against 3.72 in the perfect film"}, "from_the_chosen_site_Å": 3.35, "film's_change": {"furthest_move": "O by 1.92 Å", "move_over_0.5_Å": "5 O, 1 In and 3 Zn", "bonds_broken": "4 In–O and 6 Zn–O", "bonds_made": "2 In–O and 3 Zn–O"}, "atoms_within_3.5_Å_xyz": "H 0.00 0.00 0.00; O -0.22 0.36 -0.94; O 0.05 -0.42 1.43; Zn -0.66 -1.08 -2.19; Zn -1.40 2.03 -0.89; Zn 1.28 1.25 -1.99; In -1.71 0.47 2.11; Zn 1.54 0.15 2.59; Zn 0.22 -2.22 2.23; O 2.85 0.00 -1.48; O -2.38 2.15 0.75; O -3.12 -0.61 0.90; O -1.72 -2.60 -1.44; O -0.07 2.80 -2.06; O 2.99 -0.65 1.69", "H's_wavenumbers_cm⁻¹": [2427, 1227, 1138], "trapped_electrons'_Kohn–Sham_level_eV": {"r²SCAN": 0.47, "HSE06": 0.2, "DD-PBE0": -0.36, "HISS": 0.01, "HSE06, relaxed": -0.14}, "formation_energy_eV": {"r²SCAN": 0.88, "HSE06": 0.77, "DD-PBE0": 0.52, "HISS": 0.66, "HSE06, relaxed": 0.68}, "of_which_the_images'_correction_in_r²SCAN_eV": 0.07, "relaxed_at_+1,_in_r²SCAN_at_the_lower_cutoff": {"over_the_form_given_at_+1_eV": 0.89, "film's_furthest_atom_from_its_first_place_Å": 1.9}}], "level_(+1/−1)_from_the_conduction_edge_eV": {"r²SCAN": 0.99, "HSE06": 0.89, "DD-PBE0": 0.62, "HISS": 0.7, "HSE06, relaxed": 0.82}, "that_level_with_each_form_at_−1_eV": {"searched as H⁻ on metal": {"r²SCAN": 1.41, "HSE06": 1.32, "DD-PBE0": 1.02, "HISS": 1.02, "HSE06, relaxed": 1.28}, "searched as a hydroxyl beside two trapped electrons": {"r²SCAN": 0.99, "HSE06": 0.89, "DD-PBE0": 0.62, "HISS": 0.7, "HSE06, relaxed": 0.82}}, "that_level_with_the_lower_forms_one_hop_away_eV": {"r²SCAN": 0.99, "HSE06": 0.89, "DD-PBE0": 0.62, "HISS": 0.7, "HSE06, relaxed": 0.82}, "stable_charge_at_the_conduction_edge,_before_any_hop": {"r²SCAN": "+1", "HSE06": "+1", "DD-PBE0": "+1", "HISS": "+1", "HSE06, relaxed": "+1"}, "those_methods_agree_on_it": true, "notes": ["In the first form at −1, it settled outside the places or the bonding that were searched, and the values are for where it went.", "In the first form at −1, the film doesn't go back once the defect is undone, but in r²SCAN stays 0.31 eV over where it began.", "In the second form at −1, in r²SCAN, HSE06, HISS and relaxed HSE06, the highest filled level lies over the conduction edge or within 0.3 eV of it, so in a larger cell the band may take its electrons.", "In the second form at −1, the film doesn't go back once the defect is undone, but in r²SCAN stays 1.51 eV over where it began."], "note_on_the_runs": "A run of rough relaxations has up to four, with the time of all and the steps of the longest.", "run_times": ["rough r²SCAN relaxations of a search, in our DFT code, 33 runs (162 to 163 atoms): 50 to 607 s each on 8 vCPUs (AMD EPYC).", "relaxations with a learned potential, and not DFT, 2 runs (163 atoms): 7 to 9 s each on one shared H100.", "r²SCAN relaxation and single point, in our DFT code, 7 runs (162 to 163 atoms): 153 to 755 s each on 8 vCPUs (AMD EPYC, Intel Xeon).", "single points in HSE06, DD-PBE0, HISS, with the search for lower states, in our DFT code, 3 runs (162 to 163 atoms): 42 to 70 s each on one H200.", "HSE06 relaxation and single point, in our DFT code, 3 runs (162 to 163 atoms): 23 to 29 s each on one H200.", "r²SCAN force constants by finite differences, in our DFT code, 3 runs (163 atoms): 259 to 672 s each on 8 vCPUs (AMD EPYC, Intel Xeon).", "the molecule H₂ in each method, in our DFT code (2 atoms): 56 s on one H200.", "rough r²SCAN relaxations of a search, in our DFT code, 27 runs (162 to 163 atoms): 168 to 2,283 s each on 4 vCPUs (AMD EPYC, Intel Xeon).", "single points in HSE06, DD-PBE0, HISS, with the search for lower states, in our DFT code (163 atoms): 50 s on one H100.", "HSE06 relaxation and single point, in our DFT code (163 atoms): 27 s on one H100.", "single points in r²SCAN, HSE06, DD-PBE0, HISS, with the search for lower states, in our DFT code (162 atoms): 122 s on one H200.", "single points in HSE06, with the search for lower states, in our DFT code (162 atoms): 38 s on one H200."]}